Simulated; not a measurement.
{"property": "hyperfine couplings of a paramagnetic defect, as ESR and ENDOR would see them", "host": "bixbyite In₂O₃", "formula": "In2O3", "defect": "Mg on a site of In next to an interstitial F", "symbol": "Mg_In–F_i", "charge": -1, "spin_S": "1/2", "lies_on": "site 1 of In's 2 kinds (6 O at a mean 2.18 Å in the crystal)", "method": "Every coupling is calculated by DFT, and not measured, in the plane-wave PAW program VASP 6.6.1 (a patched build), with the tensors as in Szász, Hornos, Marsman and Gali (Phys. Rev. B 88, 075202). Each is under its method's name: the screened hybrid HSE06; DD-PBE0, an unscreened hybrid with a share of 1/ε∞ = 0.232 of exact exchange (with ε∞ from r²SCAN in our DFT code); the meta-GGA r²SCAN; or the GGA PBEsol. With less exact exchange a trapped carrier tends to spread further. The cell has 160 sites, on r²SCAN's lattice from our DFT code, with the Γ point alone, a cutoff of 405 eV and the PAW files F, In_d, Mg_pv and O. The starting structure and the spin came from an earlier search over sites, shapes and spins, in r²SCAN and HSE06 in our DFT code. HSE06 relaxed it at that spin, aiming at forces under 0.05 eV/Å. Each method was then made self-consistent at that one structure and spin, from HSE06's orbitals. The contact term includes VASP's perturbative term for the core's polarisation at F and O, which VASP finds with a GGA's potential in every method. It leaves out the frozen core's polarisation at In and Mg. The calculation is scalar-relativistic, with no spin–orbit coupling, and so has no g shift and no orbital term. It has no vibrations either. Nuclear spins, moments and abundances are from EasySpin's table, after Stone (IAEA INDC(NDS)-0658 and 0650).", "lab_check": "For nuclei other than transition-metal guests' own, the method passed its check against 73 measured couplings of 45 centres: HSE06's median error in a coupling's size was 7%, with 65 within 30%. DD-PBE0's was 7%, r²SCAN's 10% and PBEsol's 19%. HSE06's median error in 16 measured quadrupole couplings' sizes was 8%, and 58 of 71 centres had the point group of their source's model. Signs weren't checked, and many of the measured values were read from abstracts or from others' tables. Another 8 measured centres have no finished calculation.", "known_error": "In tests in HSE06 on a few centres, the largest coupling of the atom with the most spin changed by up to 7% in a cell twice as large (5 centres, in SiC, AlN, Si₃N₄ and HfO₂), by up to 3% with a higher cutoff and finer grids (9 centres), and by under 1% when relaxed further (10). In the first two of those tests, weaker couplings changed by up to 11% and 6%. All of those were at the Γ point. For five more centres in smaller cells of InGaZnO₄, In₂O₃ and ZnO, three of them at a mean-value point, the higher cutoff and finer grids changed none by over 4%. In narrower gaps the spin reaches further, and the errors are larger: for Se⁺ in Si, in PBEsol, 512 sites on a mesh changed the nearest Si's coupling by about 20%, and a weaker one by over a factor of two. Each PAW file was tested on a few small radicals or free ions, against all-electron X2C in PySCF in the same functional, with the coupling's operator by our own code. Each isotope below has VASP's error in a for the worst test with s-like spin, and for the worst with pure p or d spin, whose a comes from polarisation alone, where there was such a test. Those errors are percentages of the all-electron HSE06 value, and a positive one lies on the side away from zero. With p or d spin, much of r²SCAN's and PBEsol's difference from HSE06 in a is this error in the core's treatment, so b and the atoms' spins compare the functionals more fairly. The field gradients weren't tested in that way. Quadrupole couplings of B, Zn, Ga, Ge and In may be somewhat off. Searching 61 defects again, with three times the random moves, found a lower state at 7 of their 183 stable charges (4%).", "definitions": "Couplings are for H = S·A·I, with the state's whole spin S, and include the sign of the isotope's magnetic moment. The isotropic part a is the contact term. The axial part b is half of the dipolar principal value of largest size, so an axial tensor has a + 2b along its axis and a − b across it. At g = 2, 28.0 MHz splits a line by 1 mT. Vzz is the electric field gradient's principal value of largest size, and η is |Vxx − Vyy|/|Vzz|. In the methods other than HSE06, b and Vzz are from the principal values whose axes lie nearest to HSE06's. An atom's spin is the net spin, in electrons, of all the space that is nearer to it than to any other atom, so a vacancy's is shared among its neighbours. The parts by angular momentum are those within its PAW sphere, which misses much of a diffuse orbital and can take in some of a neighbour's. Places are in Å from the defect's middle. They and the axes are in the Cartesian frame of the primitive cell below. A small v is a vacancy.", "notes": ["The search met a lower state, at this charge or another, in which the host had rearranged further or another defect had formed. That state wasn't taken as a start."], "structure_in_HSE06": {"in_words": "One Mg lies on a 6-fold site of In, with 6 O at 2.01 to 2.20 Å. One F lies between the sites, with 3 In at 2.13 to 2.55 Å and 5 O at 2.33 to 2.75 Å. Those two atoms are 3.87 Å apart. Of the host's other atoms, these have drawn apart: O–In from 2.21 to 3.11 Å.", "atoms_as_element_x_y_z_spin": ["Mg -0.82 1.53 0.85 0.00", "F 0.82 -1.53 -0.85 0.05", "O -0.41 0.45 -0.80 0.88", "O -1.75 2.85 2.10 0.00", "In 1.88 -0.85 0.86 0.00", "O 0.60 0.45 2.04 0.01", "In -0.81 -1.16 -2.21 0.00", "O -2.19 0.11 1.73 0.00", "O -2.13 2.41 -0.68 0.07", "O 0.64 2.81 -0.20 0.00", "O 3.06 -2.33 -0.13 0.00", "O 0.56 -2.77 -3.06 0.00", "In 2.07 -3.56 -1.75 0.00", "O -1.80 -2.24 -0.62 0.00", "O 0.68 -2.34 1.78 0.00", "O 2.85 0.45 -0.63 0.00", "O 0.63 0.07 -3.35 0.00", "In -0.76 -3.61 0.72 0.00"]}, "spin_on_all_atoms_by_element": {"HSE06": {"F": 0.05, "In": -0.01, "Mg": 0.0, "O": 0.97}, "DD-PBE0": {"F": 0.05, "In": -0.01, "Mg": 0.0, "O": 0.97}, "r²SCAN": {"F": 0.06, "In": -0.01, "Mg": -0.01, "O": 0.96}, "PBEsol": {"F": 0.07, "In": -0.01, "Mg": 0.0, "O": 0.94}}, "isotopes": {"¹⁹F": {"I": "1/2", "γ/2π_MHz/T": 40.078, "natural_abundance_percent": 100.0, "tests_on_radicals": {"with s-like spin": {"all_electron_a_in_HSE06_MHz": 999, "VASP's_error_percent": {"HSE06": -1, "r²SCAN": 7, "PBEsol": 0}}, "with pure p spin": {"all_electron_a_in_HSE06_MHz": 153, "VASP's_error_percent": {"HSE06": 32, "r²SCAN": 205, "PBEsol": 59}}, "VASP's_error_in_b_in_HSE06_percent": 1}}, "²⁵Mg": {"I": "5/2", "γ/2π_MHz/T": -2.608, "Q_barn": 0.199, "natural_abundance_percent": 10.0, "tests_on_radicals": {"with s-like spin": {"all_electron_a_in_HSE06_MHz": -177, "VASP's_error_percent": {"HSE06": 0, "r²SCAN": -6, "PBEsol": 0}}, "VASP's_error_in_b_in_HSE06_percent": 1}}, "¹⁷O": {"I": "5/2", "γ/2π_MHz/T": -5.774, "Q_barn": -0.0256, "natural_abundance_percent": 0.038, "tests_on_radicals": {"with s-like spin": {"all_electron_a_in_HSE06_MHz": -275, "VASP's_error_percent": {"HSE06": 3, "r²SCAN": 15, "PBEsol": 6}}, "with pure p spin": {"all_electron_a_in_HSE06_MHz": -58.8, "VASP's_error_percent": {"HSE06": 5, "r²SCAN": 69, "PBEsol": 19}}, "VASP's_error_in_b_in_HSE06_percent": 2}}, "¹¹⁵In": {"I": "9/2", "γ/2π_MHz/T": 9.386, "Q_barn": 0.77, "natural_abundance_percent": 95.71, "tests_on_radicals": {"with s-like spin": {"all_electron_a_in_HSE06_MHz": 3007, "VASP's_error_percent": {"HSE06": -3, "r²SCAN": 0, "PBEsol": 1}}, "with pure p spin": {"all_electron_a_in_HSE06_MHz": -489, "VASP's_error_percent": {"HSE06": -3, "r²SCAN": 2, "PBEsol": -2}}, "VASP's_error_in_b_in_HSE06_percent": 0}}}, "about_the_shells": "No symmetry was imposed on the runs. The approximate point group has those of the crystal's operations that keep the nearby atoms within 0.07 Å (0.2 Å in a flexible network, if its bonds match), and the main spins and their couplings within 15%, in HSE06 or on a mesh if one was run. Spins and tensors are averaged over it, since the supercell and its k-point often have less symmetry than the defect. Where they split like nuclei by more than that, the group found is too low. A shell is the nuclei of one element that lie about as far from the defect's middle and whose principal values match within about 5% of the largest, by symmetry or by chance. Its values are their mean, and its place, neighbours and axis are those of one of them. Only the defect's own atoms, those with the most spin and the most strongly coupled are given, and none that lies nearly as close to the defect's image in the next cell. The values are for one frozen structure, whose spin can be gathered on fewer atoms than ESR finds. A real centre that hops or tunnels between like distortions shows their average, and one on another of the host's sites may differ.", "approximate_point_group": "C1", "shells": [{"nucleus": "¹⁹F", "count": 1, "role": "the defect's own", "place_Å": "0.82 -1.53 -0.85", "from_the_nearest_atom_with_the_most_spin_Å": 2.33, "neighbours": "2 In at 2.13 to 2.16 Å and 1 O at 2.33 Å", "spin_on_each_atom": {"HSE06": 0.048, "DD-PBE0": 0.05, "r²SCAN": 0.057, "PBEsol": 0.071}, "spin_in_its_sphere_in_HSE06": {"s": 0.001, "p": 0.046}, "isotropic_a_MHz": {"HSE06": 110, "DD-PBE0": 107, "r²SCAN": 115, "PBEsol": 53.3}, "core's_part_of_a_in_HSE06_MHz": -69.1, "axial_b_MHz": {"HSE06": 102, "DD-PBE0": 104, "r²SCAN": 118, "PBEsol": 138}, "principal_values_in_HSE06_MHz": [314, 7.83, 7.31], "axis_of_b_in_HSE06": "-0.48 0.87 0.12"}, {"nucleus": "²⁵Mg", "count": 1, "role": "the defect's own", "place_Å": "-0.82 1.53 0.85", "from_the_nearest_atom_with_the_most_spin_Å": 2.01, "neighbours": "6 O at 2.01 to 2.20 Å", "spin_on_each_atom": {"HSE06": -0.004, "DD-PBE0": -0.004, "r²SCAN": -0.005, "PBEsol": -0.004}, "spin_in_its_sphere_in_HSE06": {"s": -0.001, "p": -0.002}, "isotropic_a_MHz": {"HSE06": 3.32, "DD-PBE0": 3.29, "r²SCAN": 3.27, "PBEsol": 3.14}, "axial_b_MHz": {"HSE06": -0.36, "DD-PBE0": -0.36, "r²SCAN": -0.31, "PBEsol": -0.29}, "principal_values_in_HSE06_MHz": [3.71, 3.66, 2.59], "axis_of_b_in_HSE06": "-0.19 0.48 0.86", "quadrupole_coupling_eQVzz/h_MHz": {"HSE06": -7.81, "DD-PBE0": -7.77, "r²SCAN": -8.29, "PBEsol": -8.17}, "η_in_HSE06": 0.71}, {"nucleus": "¹⁷O", "count": 1, "role": "the one with the most spin in HSE06", "place_Å": "-0.41 0.45 -0.80", "neighbours": "1 Mg at 2.01 Å and 2 In at 2.18 to 2.26 Å", "spin_on_each_atom": {"HSE06": 0.878, "DD-PBE0": 0.872, "r²SCAN": 0.823, "PBEsol": 0.713}, "spin_in_its_sphere_in_HSE06": {"s": 0.013, "p": 0.707}, "isotropic_a_MHz": {"HSE06": -49.7, "DD-PBE0": -48.2, "r²SCAN": -100, "PBEsol": -29.5}, "core's_part_of_a_in_HSE06_MHz": 112, "axial_b_MHz": {"HSE06": -131, "DD-PBE0": -130, "r²SCAN": -124, "PBEsol": -105}, "principal_values_in_HSE06_MHz": [-311, 82.3, 79.6], "axis_of_b_in_HSE06": "-0.59 0.73 -0.34", "quadrupole_coupling_eQVzz/h_MHz": {"HSE06": -14.1, "DD-PBE0": -14.1, "r²SCAN": -13.1, "PBEsol": -10.4}, "η_in_HSE06": 0.08}, {"nucleus": "¹¹⁵In", "count": 1, "place_Å": "-0.81 -1.16 -2.21", "from_the_nearest_atom_with_the_most_spin_Å": 2.18, "neighbours": "6 O at 2.15 to 2.28 Å and 1 F at 2.16 Å", "spin_on_each_atom": {"HSE06": -0.005, "DD-PBE0": -0.005, "r²SCAN": -0.005, "PBEsol": -0.004}, "spin_in_its_sphere_in_HSE06": {"s": -0.003, "p": -0.005}, "isotropic_a_MHz": {"HSE06": -80.4, "DD-PBE0": -79.3, "r²SCAN": -84.0, "PBEsol": -93.3}, "axial_b_MHz": {"HSE06": -1.7, "DD-PBE0": -1.63, "r²SCAN": -1.65, "PBEsol": -1.14}, "principal_values_in_HSE06_MHz": [-83.8, -79.4, -78.1], "axis_of_b_in_HSE06": "-0.01 0.75 0.66", "quadrupole_coupling_eQVzz/h_MHz": {"HSE06": -104, "DD-PBE0": -104, "r²SCAN": -100, "PBEsol": -104}, "η_in_HSE06": 0.86}, {"nucleus": "¹¹⁵In", "count": 1, "place_Å": "1.36 1.47 -1.76", "from_the_nearest_atom_with_the_most_spin_Å": 2.26, "neighbours": "6 O at 2.13 to 2.26 Å", "spin_on_each_atom": {"HSE06": -0.004, "DD-PBE0": -0.004, "r²SCAN": -0.004, "PBEsol": -0.004}, "spin_in_its_sphere_in_HSE06": {"s": -0.003, "p": -0.004}, "isotropic_a_MHz": {"HSE06": -72.1, "DD-PBE0": -71.0, "r²SCAN": -76.4, "PBEsol": -89.8}, "axial_b_MHz": {"HSE06": -2.44, "DD-PBE0": -2.38, "r²SCAN": -2.43, "PBEsol": -2.17}, "principal_values_in_HSE06_MHz": [-77.0, -70.2, -69.3], "axis_of_b_in_HSE06": "0.72 0.57 -0.39", "quadrupole_coupling_eQVzz/h_MHz": {"HSE06": 99.2, "DD-PBE0": 99.0, "r²SCAN": 94.6, "PBEsol": 95.6}, "η_in_HSE06": 0.49}, {"nucleus": "¹⁷O", "count": 1, "place_Å": "-2.13 2.41 -0.68", "from_the_nearest_atom_with_the_most_spin_Å": 2.61, "neighbours": "3 In at 2.12 to 2.18 Å and 1 Mg at 2.19 Å", "spin_on_each_atom": {"HSE06": 0.065, "DD-PBE0": 0.068, "r²SCAN": 0.093, "PBEsol": 0.134}, "spin_in_its_sphere_in_HSE06": {"s": 0.003, "p": 0.059}, "isotropic_a_MHz": {"HSE06": -18.0, "DD-PBE0": -17.7, "r²SCAN": -23.1, "PBEsol": -14.3}, "core's_part_of_a_in_HSE06_MHz": 9.71, "axial_b_MHz": {"HSE06": -11.5, "DD-PBE0": -11.9, "r²SCAN": -15.8, "PBEsol": -21.2}, "principal_values_in_HSE06_MHz": [-41.1, -6.54, -6.47], "axis_of_b_in_HSE06": "-0.63 0.77 0.07", "quadrupole_coupling_eQVzz/h_MHz": {"HSE06": 1.75, "DD-PBE0": 1.72, "r²SCAN": 1.37, "PBEsol": 1.48}, "η_in_HSE06": 0.71}, {"nucleus": "¹¹⁵In", "count": 1, "place_Å": "1.88 -0.85 0.86", "from_the_nearest_atom_with_the_most_spin_Å": 3.11, "neighbours": "5 O at 2.12 to 2.20 Å and 1 F at 2.13 Å", "spin_on_each_atom": {"HSE06": -0.002, "DD-PBE0": -0.002, "r²SCAN": -0.002, "PBEsol": -0.001}, "spin_in_its_sphere_in_HSE06": {"s": -0.001, "p": -0.001}, "isotropic_a_MHz": {"HSE06": -15.8, "DD-PBE0": -15.4, "r²SCAN": -13.5, "PBEsol": -8.23}, "axial_b_MHz": {"HSE06": -0.23, "DD-PBE0": -0.23, "r²SCAN": -0.31, "PBEsol": -0.25}, "principal_values_in_HSE06_MHz": [-16.3, -15.8, -15.4], "quadrupole_coupling_eQVzz/h_MHz": {"HSE06": 230, "DD-PBE0": 230, "r²SCAN": 220, "PBEsol": 223}, "η_in_HSE06": 0.16}, {"nucleus": "¹¹⁵In", "count": 1, "place_Å": "-3.64 1.44 -1.79", "from_the_nearest_atom_with_the_most_spin_Å": 3.52, "neighbours": "6 O at 2.12 to 2.25 Å", "spin_on_each_atom": {"HSE06": -0.001, "DD-PBE0": -0.001, "r²SCAN": -0.001, "PBEsol": -0.001}, "spin_in_its_sphere_in_HSE06": {"s": -0.001, "p": -0.001}, "isotropic_a_MHz": {"HSE06": -14.2, "DD-PBE0": -14.2, "r²SCAN": -20.2, "PBEsol": -25.4}, "axial_b_MHz": {"HSE06": 0.41, "DD-PBE0": 0.42, "r²SCAN": 0.56, "PBEsol": 0.66}, "principal_values_in_HSE06_MHz": [-15.0, -14.3, -13.4], "quadrupole_coupling_eQVzz/h_MHz": {"HSE06": 126, "DD-PBE0": 125, "r²SCAN": 119, "PBEsol": 119}, "η_in_HSE06": 0.83}], "agreement_between_methods": {"about": "Each is against HSE06. The overlap is 1 − Σ|s − s′|/Σ(|s| + |s′|) over all atoms, and is 1 where their spins are the same. The counts and the mean are over the shells above that have a principal value of 5 MHz or more in HSE06, and the mean is of the changes' sizes, in the principal value whose axis lies nearest to that of HSE06's largest. DD-PBE0 has nearly HSE06's share of exact exchange in this host, so their agreement is little test.", "DD-PBE0": {"overlap_of_the_atoms'_spins": 0.99, "shells_with_the_same_sign_of_a": "7 of 7", "same_strongest_shell": true, "mean_change_in_the_largest_principal_value_percent": 1}, "r²SCAN": {"overlap_of_the_atoms'_spins": 0.95, "shells_with_the_same_sign_of_a": "7 of 7", "same_strongest_shell": true, "mean_change_in_the_largest_principal_value_percent": 17}, "PBEsol": {"overlap_of_the_atoms'_spins": 0.84, "shells_with_the_same_sign_of_a": "7 of 7", "same_strongest_shell": true, "mean_change_in_the_largest_principal_value_percent": 32}}, "host_crystal": {"space_group": "Ia-3", "primitive_cell_Å": ["5.0785 5.0785 5.0785", "5.0785 -5.0785 -5.0785", "-5.0785 5.0785 -5.0785"], "supercell_matrix": [[-1, 1, 0], [-1, -1, -2], [-1, -2, -1]], "nearest_image_Å": 14.4}, "run_times": ["a rough start in PBEsol or PBEsol+U, an HSE06 relaxation, and the couplings in HSE06 and then in the three other methods, in VASP (161 atoms): 7,347 s on 32 vCPUs (AMD EPYC)."]}